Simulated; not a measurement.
{"formula": "Sr2InAlS5", "space_group": "Cmc2_1", "property": "surface energy and band edges", "of": {"face": "(1 0 0)", "termination": "Sr2InAlS5, with Sr2InAlS5 at 1.94 Å beneath it as cut"}, "method": {"name": "r²SCAN on a slab, with HSE06 for the band edges that are marked so", "program": "dft", "known_error": "In our tests on ten faces, ionisation energies were on average 0.4 eV off in HSE06 and 0.8 in r²SCAN, and up to 1.1 and 1.7 too low (MgO), and seven faces' affinities 0.3 and 0.4 eV off on average, and up to 0.9 and 1.2; the surface energy is untested."}, "notes": ["The band edges are the crystal's own, and leave out the face's states in the gap.", "The cut breaks 11.1 Sr–S (2.97 to 3.39 Å), 3.7 In–S (2.60 to 2.70 Å) and 1.8 Al–S (2.31 Å) bonds per nm², for the two new faces together.", "The slab is bare and stoichiometric. A learned potential (PET-OMat) chose its cut and starting positions, from which r²SCAN relaxed it, with its middle held. A reconstruction may have been missed.", "The remaining notes are on the crystal's structure and ground state.", "The gap in r²SCAN is typically 20 to 30% too narrow, by our tests."], "caution": "Some of these results are doubtful; see the notes after them.", "values": {"surface_energy_J_per_m2": 0.79, "ionisation_energy_eV": 5.53, "electron_affinity_eV": 3.05, "ionisation_energy_hse06_eV": 5.93, "electron_affinity_hse06_eV": 2.91, "gap_at_face_eV": 2.05, "filled_surface_states_above_valence_top_eV": 0.44, "tensile_surface_stress_averaged_over_directions_N_per_m": -0.2, "outer_atoms_move_out_from_slab_middle_A": {"Sr": -0.18, "In": -0.48, "S": {"least": -0.28, "greatest": 0.38}, "Al": -0.42}}, "structure": {"cell": {"a": 3.877, "b": 17.774, "c": 12.196}, "sites": [["Sr", "4a", 0, 0.1128, 0], ["Sr", "4a", 0, 0.1242, 0.3657], ["In", "4a", 0, 0.2164, 0.6502], ["Al", "4a", 0, 0.4386, 0.2406], ["S", "4a", 0, 0.0476, 0.6396], ["S", "4a", 0, 0.2865, 0.0078], ["S", "4a", 0, 0.3161, 0.2968], ["S", "4a", 0, 0.3557, 0.6791], ["S", "4a", 0, 0.4984, 0.3992]], "relaxed_in": "r²SCAN", "starting_structure": "a calculated one from the Alexandria database", "slab": {"atoms": 162, "thickness_A": 17.4, "surface_cell": {"a": 12.2, "b": 17.77, "gamma": 90.0}}}, "ground_state": {"method": "r²SCAN", "program": "dft", "energy_above_hull_meV_per_atom": 23, "magnetic_order": "none"}, "notes_on_the_results": {"notes": ["The surface stress isn't converged with thickness: a thinner slab gives 0.0 N/m."]}, "run_times": {"this_property": ["The learned potential PET-OMat, first guess at the structure, which DFT may not use (18 atoms): 9 s on 4 vCPUs (Intel Xeon).", "The learned potential PET-OMat, screening and relaxations of candidate slabs, 4 runs (at most 128 atoms): from 35 s (1 face) to 7.7 min (15 faces) on 16 vCPUs (AMD EPYC), summing to 13 min.", "r²SCAN relaxation in a fixed cell, 8 runs (cell with vacuum): from 18 s (36 atoms, 10 k-points, 7 steps) to 3.6 min (162 atoms, 2 k-points, 11 steps) on 16 vCPUs (AMD EPYC), summing to 9.9 min.", "r²SCAN single point, 6 runs: from 23 s (18 atoms, 36 k-points) to 60 s (36 atoms, 12 k-points, cell with vacuum) on 4 vCPUs (AMD EPYC), summing to 3.8 min.", "r²SCAN single point, 19 runs: from 13 s (18 atoms, 52 k-points) to 4.2 min (108 atoms, 28 k-points, cell with vacuum) on 16 vCPUs (AMD EPYC), summing to 26 min.", "r²SCAN single point with band energies, 4 runs (cell with vacuum): from 63 s (54 atoms, 12 k-points, bands at 21 k-points) to 5.6 min (162 atoms, 4 k-points, bands at 12 k-points) on 16 vCPUs (AMD EPYC), summing to 13 min.", "r²SCAN single point with band energies, 2 runs (18 atoms, bands at 1 k-point): 14 s (20 k-points) and 16 s (24 k-points) on 4 vCPUs (AMD EPYC).", "HSE06 single point, 4 runs: from 18 s (18 atoms, 24 k-points) to 90 s (108 atoms, 1 k-point, cell with vacuum) on 16 vCPUs (AMD EPYC), summing to 3.7 min.", "Together these used 18 vCPU-hours.", "These runs were for 7 cuts of its faces together."]}}